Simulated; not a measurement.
{"material": "amorphous Ge₅₀Te₃₃Se₁₇", "nominal_atomic_percent": {"Ge": 50.0, "Se": 17.0, "Te": 33.0}, "how_its_cells_were_made": "A learned potential (a NEP) cooled 6 melts of about 100 atoms (starting temperature 1200 K) at 0.7 K/ps, under 0.3 GPa, and another, PET-MAD, annealed them. VASP, in r²SCAN+rVV10 without spin, then relaxed each glass's atoms and volume at 0 K. The melts were cooled under a load, which was chosen to bring six trial glasses near their measured densities. So fast a quench leaves more disorder than a real glass has, and the composition may really crystallise or unmix.", "cell": "Number 5 of 6. One cell's values scatter about the glass's.", "atoms_in_the_cell": {"Ge": 50, "Se": 17, "Te": 33}, "structure": {"method": "A learned potential's quench, last relaxed in r²SCAN+rVV10 by our DFT code.", "cubic_cell_side_angstrom": 14.103, "positions_angstrom": {"Ge": [[7.48, 5.98, 0.53], [2.5, 2.46, 9.93], [6.69, 6.2, 7.39], [10.85, 11.51, 8.52], [5.69, 3.78, 0.54], [1.26, 11.67, 3.55], [10.84, 8.95, 11.39], [10.42, 12.5, 2.99], [2.43, 4.55, 8.52], [13.69, 1.72, 14.04], [4.36, 8.05, 7.4], [0.56, 7.53, 9.19], [3.45, 0.89, 6.1], [0.35, 7.98, 12.7], [8.35, 9.55, 8.29], [2.3, 12.7, 9.51], [10.11, 10.39, 1.58], [8.59, 1.75, 4.67], [12.64, 13.75, 3.1], [6.86, 13.02, 3.74], [2.71, 9.92, 6.71], [5.81, 10.04, 8.7], [8.81, 10.5, 11.65], [11.12, 4.89, 4.82], [6.47, 5.9, 4.03], [12.26, 8.81, 13.48], [6.14, 4.56, 10.31], [3.18, 12.89, 4.7], [5.99, 12.76, 11.4], [10.74, 1.0, 5.96], [0.5, 7.02, 6.07], [3.6, 4.15, 6.36], [10.52, 7.16, 5.79], [3.85, 8.36, 13.7], [5.56, 2.42, 6.59], [7.96, 3.38, 11.69], [6.82, 9.87, 0.41], [10.98, 3.49, 0.73], [0.74, 1.64, 11.75], [1.33, 11.85, 13.34], [4.72, 9.01, 3.52], [10.67, 6.61, 10.14], [2.3, 4.38, 13.0], [12.04, 10.86, 6.12], [9.8, 4.43, 8.46], [3.32, 4.13, 2.84], [13.49, 7.89, 2.54], [9.72, 3.7, 3.03], [11.42, 0.65, 10.52], [4.99, 11.97, 0.71]], "Se": [[11.85, 13.92, 8.16], [13.8, 6.3, 11.16], [8.44, 8.09, 13.86], [3.1, 2.8, 0.68], [8.09, 4.25, 6.69], [8.69, 0.18, 2.59], [5.32, 6.95, 2.03], [12.3, 10.57, 10.32], [0.22, 5.3, 7.97], [12.09, 1.78, 3.94], [13.35, 3.98, 0.59], [1.13, 11.15, 8.02], [11.77, 7.07, 0.92], [8.67, 5.99, 2.77], [1.37, 9.49, 4.73], [10.05, 12.18, 5.32], [4.56, 11.2, 5.72]], "Te": [[3.37, 6.8, 9.6], [9.75, 4.94, 12.88], [9.13, 2.06, 9.7], [11.14, 0.98, 13.98], [7.17, 10.4, 3.1], [5.12, 2.07, 9.7], [2.17, 9.65, 11.73], [0.76, 0.04, 1.64], [13.76, 12.89, 5.33], [12.94, 2.87, 10.45], [5.11, 12.6, 8.84], [8.04, 8.15, 5.94], [4.91, 5.37, 12.53], [1.91, 2.7, 4.82], [7.97, 7.18, 9.66], [11.77, 3.37, 6.95], [0.05, 13.19, 11.24], [8.85, 12.58, 10.09], [11.77, 7.95, 7.95], [8.58, 11.88, 13.87], [3.12, 6.49, 5.3], [7.03, 1.76, 13.5], [7.04, 14.07, 6.16], [4.61, 13.94, 2.64], [12.68, 10.96, 0.73], [6.12, 9.96, 11.39], [5.84, 3.22, 3.72], [13.6, 5.51, 3.98], [3.13, 10.19, 1.55], [11.43, 8.98, 4.08], [3.63, 13.31, 12.87], [1.55, 0.82, 8.01], [1.78, 6.69, 0.45]]}}, "density": {"method": "The volume that VASP's r²SCAN+rVV10 gave after the learned potential's quench.", "known_error": "It was about 4% under the measured density in 32 chalcogenide glasses and films.", "g_per_cm3": 5.44}, "thermal_conductivity": {"method": "Calculated by the harmonic theory of Allen and Feldman, in r²SCAN+rVV10 without spin, by our plane-wave PAW DFT code. That relaxed the cell's atoms again at its volume, to 0.003 eV/Å, and found its force constants by perturbation theory, at 300 eV and Γ. They were interpolated to 4×4×4 wavevectors. The long-ranged forces of the Born charges are left out in this cell, where the filled and empty levels at that k-point, which may be a defect's, lie within 0.5 eV, and the levels there are smeared by 0.05 eV. A mode's diffusivity sums its couplings to the others by the heat flux, and we gave that sum's delta function a Gaussian's standard deviation of 0.35 meV, which is four spacings of the lower half of the modes. The modes have Bose–Einstein statistics, and the structure is frozen at every temperature. Anharmonicity, the long free paths of sound waves, any electrons' heat and a film's interfaces are left out.", "known_error": "It usually reads low, and it failed its check on changes. For about 35 chalcogenide glasses and films at room temperature, it gave a median of about 0.75 of the measured value, and 0.6 to 1.15 for eight in ten. Most bulk selenides read about 0.7, as did Ge₂Sb₂Te₅, the best-measured film, while one laboratory's films and two Te-rich glasses mostly read high. It followed the changes among bulk Ge–Ga–Se glasses, but among like tellurides it did worse than assuming none. Other temperatures are unchecked, and many such glasses soften or crystallise below 600 K.", "at_300_k_w_per_m_k": 0.2, "along_x_y_and_z_at_300_k_w_per_m_k": [0.188, 0.198, 0.215], "by_temperature_w_per_m_k": {"100 K": 0.182, "150 K": 0.193, "200 K": 0.197, "250 K": 0.199, "300 K": 0.2, "400 K": 0.202, "500 K": 0.202, "600 K": 0.203}}, "run_times": ["r²SCAN+rVV10 relaxation, perturbation theory and Allen–Feldman sums in our DFT code (100 atoms): 918 s on 16 vCPUs (AMD EPYC)."]}